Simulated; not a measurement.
{"formula": "C10H8N6O7", "space_group": "P-1", "property": "refractive index and optical absorption", "method": {"name": "r²SCAN+rVV10 by independent particles, moved to HSE06's gap, without excitons, local fields, phonons or spin–orbit coupling", "program": "dft", "known_error": "In our tests on three crystals of molecules or rare-gas atoms the refractive index was 6 to 9% too high, partly because their relaxed cells are denser than the measured ones."}, "notes": ["Local fields, which are strong in a molecule or a molecular ion, would lower the index most along its bonds, and can halve the birefringence, though they hardly changed a carbonate's.", "The onsets rest on HSE06's gap, which is too narrow in such crystals, and leave out excitons, which lower a real edge and so take back much of that error, or reverse it. In our two tests, that gap lay 0.3 and 0.4 eV above the measured edge of absorption.", "Coordinates of k are in the reciprocal axes of the conventional cell."], "caution": "The crystal's structure or ground state is in some doubt; see the notes after the results.", "structure": {"cell": {"a": 5.689, "b": 7.87, "c": 13.555, "alpha": 86.99, "beta": 83.24, "gamma": 86.31}, "sites": [["C", "2i", 0.0476, 0.1029, 0.2943], ["C", "2i", 0.0893, 0.5064, 0.8013], ["C", "2i", 0.1099, 0.6656, 0.3411], ["C", "2i", 0.1101, 0.5805, 0.1721], ["C", "2i", 0.0962, 0.4179, 0.6318], ["C", "2i", 0.136, 0.1157, 0.1934], ["C", "2i", 0.1582, 0.9791, 0.6827], ["C", "2i", 0.1697, 0.0258, 0.853], ["C", "2i", 0.1928, 0.5031, 0.7028], ["C", "2i", 0.2277, 0.6722, 0.2402], ["H", "2i", 0.1361, 0.1565, 0.3505], ["H", "2i", 0.1684, 0.5729, 0.8559], ["H", "2i", 0.1823, 0.4152, 0.5564], ["H", "2i", 0.1932, 0.079, 0.9945], ["H", "2i", 0.2466, 0.9967, 0.6079], ["H", "2i", 0.2979, 0.1796, 0.1699], ["H", "2i", 0.4101, 0.1149, 0.7393], ["H", "2i", 0.4171, 0.1618, 0.9042], ["O", "2i", 0.0746, 0.7697, 0.4975], ["O", "2i", 0.2262, 0.4389, 0.029], ["O", "2i", 0.2762, 0.7101, 0.0265], ["O", "2i", 0.3971, 0.8146, 0.4014], ["O", "2i", 0.4138, 0.7452, 0.2122], ["O", "2i", 0.501, 0.4115, 0.411], ["O", "2i", 0.4843, 0.6682, 0.7405], ["N", "2i", 0.0312, 0.0558, 0.1218], ["N", "2i", 0.201, 0.7548, 0.4179], ["N", "2i", 0.2128, 0.5765, 0.0687], ["N", "2i", 0.2621, 0.0436, 0.7556], ["N", "2i", 0.2763, 0.0885, 0.923], ["N", "2i", 0.4053, 0.5918, 0.6752]], "relaxed_in": "r²SCAN+rVV10", "starting_structure": "a measured one from the Crystallography Open Database"}, "values": {"refractive_index_at_long_wavelengths": 1.91, "electronic_permittivity": 3.65, "refractive_index_at_589_nm": 2.04, "refractive_index_at_589_nm_by_polarisation": {"at 40° from b": 1.55, "at 15° from c": 2.16, "at 34° from a": 2.33}, "birefringence_at_long_wavelengths": 0.616, "birefringence_at_589_nm": 0.783, "abbe_number": 6.8, "onset_of_direct_absorption_at_1_per_μm_eV": 2.95, "onset_above_band_gap_eV": 0.24, "onset_of_direct_absorption_at_10_per_μm_eV": 3.01, "direct_absorption_at_589_nm_per_μm": 0, "efficiency_of_an_ideal_solar_cell_0.5_μm_thick_by_direct_absorption_percent": 4.7}, "ground_state": {"method": "r²SCAN+rVV10", "program": "dft", "energy_above_hull_meV_per_atom": 488, "magnetic_order": "none"}, "notes_on_the_results": {"notes": ["Every transition is moved up by 0.76 eV, which makes the least direct gap 2.95 eV, as in HSE06. The band gap in HSE06 is 2.71 eV, and without phonons nothing is absorbed between the two.", "The transition across r²SCAN+rVV10's least direct gap, at the zone-boundary point k = (0, 0.5, 0), is weak: its Kane energy 2|p|²/m is 0.44 eV, as a mean over polarisations. That is summed over the 2 transitions within about 0.03 eV of the lowest. The first transition at that point whose mean Kane energy is 1 eV or more lies 0.29 eV higher. But absorption is strong just above that gap, so the transition across the least direct gap doesn't describe the edge.", "Some polarisation reaches 1 per μm at 2.95 eV, and at 3.24 eV all of them do, a spread of 0.30 eV. The first polarisation lies at 36° from c and the last at 38° from b, 84° apart.", "Up to 10 eV, the mean ε₂, smoothed by 0.1 eV, has 5 peaks, of which the lowest in energy and the most prominent are 4.0 at 3.3 eV, 4.7 at 5.7 eV, 1.8 at 6.9 eV and 1.7 at 7.4 eV.", "Sunlight (AM1.5G) offers 3.9 mA/cm² above the band gap of 2.71 eV, of which a film 500 nm thick on a mirror, with no reflection at its front, absorbs 2.1 by direct transitions. With only the radiative loss of a perfect absorber with that gap, a film's efficiency would be 4.7%.", "The remaining notes are on the crystal's structure and ground state.", "Its volume ends 7% smaller than in the measured structure from which it began. The calculation leaves out thermal and zero-point expansion.", "In our tests on crystals of molecules, so narrow a gap in r²SCAN+rVV10 was typically 25 to 40% narrower than HSE06's, which may itself be too narrow."]}, "run_times": {"this_property": ["HSE06 single point with band energies (62 atoms, 18 k-points, bands at 6 k-points): 77 s on 32 vCPUs (Intel Xeon).", "r²SCAN+rVV10 single point with independent-particle optics (62 atoms, 30 k-points, 267 bands, k·p interpolation between the k-points): 1.7 min on 16 vCPUs (Intel Xeon).", "r²SCAN+rVV10 single point with independent-particle optics (62 atoms, 30 k-points, 1 k-point for the optics, 80 empty bands): 71 s on 16 vCPUs (Intel Xeon).", "Together these used 87 vCPU-minutes."]}}